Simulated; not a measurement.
{"formula": "RbAgPuSeS2", "space_group": "P2_1/m", "property": "magnetic ground state among collinear orders", "method": {"name": "r²SCAN+rVV10", "program": "dft", "known_error": "On compounds of Ce, Yb and the actinides in our tests, it told rightly whether a magnet has a net moment or is an antiferromagnet in 29 of 41, and gave moments to 30 of 43 that have no magnetic order."}, "notes": ["The moments are spins alone, and a site's is that within a sphere whose radius is about 0.4 of its atom's shortest bond.", "A label such as S1 counts that element's sites, in the structure's order.", "The values with spin–orbit coupling rest on a further run, with no atom moved and the spins started along c. All the others leave it out. A small change in an actinide's spin doesn't show that the coupling matters little.", "A partly filled 5f shell has several states in r²SCAN, and a calculation can end in one that is up to 0.1 eV per atom above the lowest, with another gap and another ranking of the magnetic orders.", "The moments on plutonium are the spins alone, without the orbital moment, which opposes the spin and is usually as large or larger. The real moments on plutonium, and their order, may be quite different, or they may vanish. With five 5f electrons plutonium's real moment is about 1 μB at most, and with six it is zero, so a larger spin here doesn't mean a larger real moment.", "r²SCAN puts the filled 5f levels of plutonium too high and the empty ones too low, which can close a gap, and then makes its magnetic order and spin polarisation unreliable.", "r²SCAN+rVV10 can give a metal moments that are too large, or that the real one lacks, and can choose the wrong order."], "caution": "Some of these results are doubtful; see the notes after them.", "structure": {"cell": {"a": 8.591, "b": 4.132, "c": 9.699, "beta": 107.7}, "sites": [["Rb", "2e", 0.2126, 0.25, 0.2458], ["Ag", "2e", 0.0763, 0.25, 0.5972], ["Pu", "2e", 0.6773, 0.25, 0.1506], ["Se", "2e", 0.7478, 0.25, 0.4518], ["S", "2e", 0.1252, 0.25, 0.8678], ["S", "2e", 0.5371, 0.25, 0.859]], "relaxed_in": "r²SCAN+rVV10", "starting_structure": "a calculated one from the Open Quantum Materials Database"}, "values": {"magnetic_order": "ferromagnetic", "kind_of_order_is_decided_in_this_method": false, "net_moment_μB_per_formula_unit": 4.02, "magnetisation_T": 0.29, "site_moments_μB": {"Ag": -0.04, "Pu": 4.15, "Se": -0.12, "S1": -0.09, "S2": -0.11}, "spin_polarisation_at_fermi_level_percent": null, "with_spin_orbit": {"sizes_of_spin_moments_μB": {"Pu": 3.94}, "net_spin_moment_μB_per_formula_unit": 3.89}, "without_it_on_the_same_k_points": {"sizes_of_spin_moments_μB": {"Pu": 4.15}, "net_spin_moment_μB_per_formula_unit": 4.02}, "list_of_orders": [{"order": "spins opposed in none of the Pu–Pu pairs at 4.08 Å, all at 7.31 Å and none at 7.62 Å", "energy_meV_per_magnetic_atom": -0.1}, {"order": "parallel spins", "energy_meV_per_magnetic_atom": 0}, {"order": "spins opposed in none of the Pu–Pu pairs at 4.08 Å, all at 7.31 Å and all at 7.62 Å", "energy_meV_per_magnetic_atom": 1.5}, {"order": "spins opposed in none of the Pu–Pu pairs at 4.08 Å, none at 7.31 Å and all at 7.62 Å", "energy_meV_per_magnetic_atom": 1.5}, {"order": "spins opposed in all of the Pu–Pu pairs at 4.08 Å, all at 7.31 Å and none at 7.62 Å", "energy_meV_per_magnetic_atom": 27}]}, "ground_state": {"method": "r²SCAN+rVV10", "program": "dft", "energy_above_hull_meV_per_atom": 18}, "notes_on_the_results": {"notes": ["By their coarse meshes of k-points, the list's energies can be several meV off.", "The magnetic order is undecided, since the lowest states are too close to rank with confidence. One of them has opposed spins and no net moment, and the values are for another.", "No state is clearly lower than this one, of those found from ten collinear starts. The list's distances and energies, per Pu, are from rougher runs with fewer k-points, on the structure relaxed from parallel spins. With the full k-points, and relaxed only where that promised a gain, the best other state lies 0.1 meV per Pu lower. That is so slight that parallel spins are shown by convention. The list leaves out further states, from +11.2 up.", "No value is given for the spin polarisation at the Fermi level, since the states vary too steeply with energy there for an average to describe them."]}}